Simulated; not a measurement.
{"fragment": "CCHCHCHC", "formula": "C5H3", "face": "Ir(100)", "about": "Part of a network of reactions for the thermal atomic layer deposition of Ir on itself. The slab was cut from the crystal at rev-vdW-DF2's lattice (a = 3.859 Å), and is 7.7 Å thick, with its lowest 60% of atoms held. In rev-vdW-DF2 its surface energy is 22% above that of the lowest face that was tried, (111). In rev-vdW-DF2's tests of this slab with Cl, CO and an adatom, a finer k-mesh than the energies' moved an energy of adsorption by up to 0.009 eV (0.5%), a wider cell (where the site was the same) by 0.02 eV (0.9%), and more held layers by 0.06 eV (3.3%), where the percentages are of those energies' mean size. This face is as it was cut. A real clean Ir(100) takes on a denser, nearly hexagonal top layer, which many adsorbates undo, and which wasn't calculated.", "method": "Plane-wave PAW DFT. rev-vdW-DF2 made the structures and vibrations, from starts that learned potentials proposed, and r²SCAN+rVV10, optB88-vdW and RPBE are single points on those structures. optB88-vdW is close kin to rev-vdW-DF2, so their agreement shows little, and RPBE has no dispersion, so it binds large fragments too weakly. A star marks what is adsorbed. Each fragment is alone in its cell on a clean face, where a film that grows is crowded and rough. Energies are electronic, with no zero-point energy unless they say so. The slab is Ir80, with its lowest 48 atoms held, in a cell of 1.19 nm² by 25 Å, with a dipole correction. Its k-mesh is 2×2 shifted for structures and 3×3 shifted for energies, which are extrapolated from a Gaussian smearing of 0.2 eV. Each energy had a search for lower electronic states. rev-vdW-DF2's also tested for a magnet, and the other methods have spin only where it found one. Free molecules and solids were relaxed in rev-vdW-DF2 too, in cells and meshes of their own, and each method has one cutoff for them and the slab. Atoms count as bonded within 1.22 times the sum of their covalent radii plus 0.1 Å, and hollows of different stacking aren't told apart. Wavenumbers are with the slab held still, so by the reduced mass the stretch of a bond to one of its atoms is too low, by up to about half where that atom is much the lighter.", "search": "The learned potential PET-MAD relaxed 112 starts, which were made by docking it at random sites. It then tried 96 changes to the lowest. Another learned potential relaxed 144 more starts. DFT relaxed 5 of the proposed structures.", "known_errors": ["Against 9 binding energies of H, O and small molecules on Ru, Rh and Ir, derived from measurements, the mean absolute error was 0.33 eV (29% of the mean size) in rev-vdW-DF2, 0.49 (43%) in r²SCAN+rVV10, 0.33 (29%) in optB88-vdW and 0.29 (25%) in RPBE. In rev-vdW-DF2, all of them were too strong. RPBE's error is mostly that of NH₃ and two alkanes, which it binds too weakly or not at all. In rev-vdW-DF2, 7 differences between them of over 0.2 eV (0.61 on average) were 25% off, and 100% had the right sign. So rev-vdW-DF2 missed our pass mark (0.2 eV and 25%, with differences under 50% off and 85% right in sign). Trends between faces are barely tested. No measured case had a halogen, a precursor or a large ligand, or was on Mo or a compound.", "A random 75 early fragments were searched again, about three times as hard and from another seed. In rev-vdW-DF2 that found a state over 0.1 eV lower (3% of a mean formation energy) in 6 of them, by at most 0.8 eV. The larger ones among them had had about 50 to 65 starts on PET-MAD, where later ones have 112."], "first_starts_that_became_something_else_on_PET-MAD": {"CCHCHCC* + H*": 4, "CHCCHCHC*": 3, "[C][CH]1[C]2[CH][CH]21*": 3, "CCHCCHC* + H*": 2, "others": 3}, "formation_energy_eV": {"reaction": "5 CH4(g) → CCHCHCHC* + 8.5 H2(g)", "rev-vdW-DF2": 4.29, "r²SCAN+rVV10": 4.67, "optB88-vdW": 4.45, "RPBE": 6.08, "range": "1.79 eV, 37% of their mean size (0.38 eV without RPBE)", "signs": "agree"}, "in_rev-vdW-DF2": {"bonded": "C to 2 Ir (×2); C to 1 Ir (×3)", "bonds_to_the_slab_Å": {"C1–Ir(s)": [1.93, 2.0], "C2–Ir(s)": [2.45], "C4–Ir(s)": [2.18], "C6–Ir(s)": [2.31], "C8–Ir(s)": [1.97, 1.98]}, "own_bonds_Å": {"C1–C2": 1.42, "C2–H3": 1.1, "C2–C4": 1.46, "C4–H5": 1.09, "C4–C6": 1.45, "C6–H7": 1.1, "C6–C8": 1.43}, "bader_charge_e": -0.62, "bader_charges_e": {"C1": -0.32, "C2": -0.07, "H3": 0.09, "C4": -0.08, "H5": 0.07, "C6": -0.08, "H7": 0.08, "C8": -0.32}, "work_function_eV": {"clean": 5.81, "with_it": 5.05}, "d_band_centre_of_the_bonded_atoms_when_clean_eV": -2.02, "largest_move_of_a_slab_atom_Å": 0.24, "wavenumbers_cm-1": "158 214 266 311 333 432 461 493 527 620 723 818 824 913 924 1092 1160 1188 1300 1362 1374 3007 3023 3077", "poses_and_their_eV_above_it_on_the_structures_mesh": [["C to 2 Ir (×2); C to 1 Ir (×3)", 0.0], ["C to 4 Ir; C to 1 Ir; C to 2 Ir", 0.29], ["C to 3 Ir; C to 1 Ir (×3); C to 2 Ir", 0.3], ["C to 4 Ir (×2)", 0.32], ["C to 2 Ir (×2)", 0.34]], "structure_Å": "C1 0.00 0.00 1.28; C2 -0.03 1.18 2.06; H3 0.82 1.45 2.71; C4 -1.30 1.86 2.28; H5 -1.28 2.75 2.91; C6 -2.61 1.29 2.03; H7 -3.46 1.79 2.52; C8 -2.83 0.11 1.26; Ir(s) -1.47 -0.84 0.21; Ir(s) 1.26 -0.84 0.07; Ir(s) 1.18 1.94 0.07; Ir(s) -1.58 2.12 0.14; Ir(s) -4.21 -0.74 0.12"}, "run_times": ["a search for a fragment's poses with the learned potential PET-MAD (88 atoms): 714 s on 16 vCPUs (Intel Xeon).", "relaxations with a learned potential, and not DFT (88 atoms): 19 s on one shared H100.", "rev-vdW-DF2 relaxation of a slab, 6 runs (80 to 88 atoms): 58 to 476 s each on 16 vCPUs (AMD EPYC, Intel Xeon).", "rev-vdW-DF2 single point on a slab, with a search for lower electronic states, 3 runs (80 to 88 atoms): 29 to 641 s each on 16 vCPUs (AMD EPYC).", "r²SCAN+rVV10 single point on a slab, with a search for lower electronic states, 2 runs (80 to 88 atoms): 193 to 422 s each on 16 vCPUs (AMD EPYC, Intel Xeon).", "optB88-vdW single point on a slab, with a search for lower electronic states, 2 runs (80 to 88 atoms): 49 to 155 s each on 16 vCPUs (AMD EPYC, Intel Xeon).", "RPBE single point on a slab, with a search for lower electronic states, 2 runs (80 to 88 atoms): 56 to 210 s each on 16 vCPUs (AMD EPYC, Intel Xeon).", "rev-vdW-DF2 force constants of an adsorbate by finite differences in the DFT code, 2 runs (88 atoms): 902 to 1,047 s each on 16 vCPUs (Intel Xeon)."]}